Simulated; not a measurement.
{"material": "ZnO, as a (0001) film at -2% biaxial strain", "series": ["Wurtzites, in a cell of 48 formula units, as a film at -2% strain: the host changes", "ZnO, in a cell of 48 formula units, as a film: the strain changes"], "method": "Plane-wave PAW DFT in our DFT code, with static nuclei, in a neutral periodic cell of 48 formula units, Zn48O48. Structures were searched with the learned potential PET-MAD, which also proposed the steps, and relaxed on r²SCAN+rVV10's forces at the k-point (¼, ¼, ¼). Values in r²SCAN, PBEsol and LDA are each relaxed again in that functional, on its own lattice, and HSE06's are single points on the r²SCAN+rVV10 structures. Energies, gaps and charges are taken on four k-points that include Γ, after a search for lower electronic states, which also tries spin in the main method, and in the others if the gap is narrow. A gap is between the last filled and the first empty level there, a defect's included. The smooth cutoff is centred at 570 eV, or 510 eV in HSE06. The film is a bulk cell with no surfaces, whose plane is held at this strain from the same composition's stress-free wurtzite phase (positive is tensile). Its height is free. The RPA (with screening to 400 eV) and G₀W₀ are single points on r²SCAN's orbitals, with the r²SCAN+rVV10 structures folded back to their small cells (8×8×5 k-points for 4 atoms). Coordinations are Hoppe's effective ones, with their weighted bond lengths. The layered structure is the wurtzite's own cell, relaxed with each column's mean buckling held at zero, so it needn't be a minimum. Two cells' levels are lined up by the mean electrostatic potential at their O atoms. There is no vibrational, surface or interface energy.", "known_errors": ["The checks against measurements give mean differences, for r²SCAN+rVV10 unless another method is named. Our marks were set beforehand. A value's is in brackets, and changes between compositions or stresses have to be within 50% of their size, with 80% going the right way.", "The lattice constant a, against AlScN and GaScN films: 0.8% off on 13 values (mark 1%); the changes are 31% off; 9 of 9 go the right way. This met our marks.", "The ratio c/a, against AlScN, AlBN, GaScN and ZnMgO films: 0.9% off on 20 values (mark 1.5%); the changes are 33% off; 12 of 12 go the right way. This met our marks.", "The HSE06 gap, against AlScN, AlBN, AlYN and ZnMgO films: 12% off on 13 values (mark 10%); the changes are 39% off; 7 of 8 go the right way. This missed our marks.", "The dopant's share past which rock salt is lower than wurtzite, against where it first appears in films: 33% off on 4 values (mark 25%). This missed our marks. It's 49% against 35 to 40% in AlScN, 37% against 58% in ZnMgO, and 19% against 30% in AlCrN.", "Other dopants weren't checked, nor the effects of vacancies or strain.", "VASP's r²SCAN+rVV10 differs by 1% on 7 energies (of 339 meV per formula unit on average).", "In undoped crystals, on 33 energies (of 350 meV per formula unit on average), the differences from the RPA are 3% for r²SCAN+rVV10, 5% for r²SCAN, 9% for PBEsol, 6% for LDA and 4% for HSE06.", "A doped cell's stress-free phases are searched twice, the second time harder. So a lower form may remain.", "Another quasi-random arrangement of the dopants changed 36 energies between phases by 5% on average, and 27 meV per formula unit at most."], "doubts": ["Some of these results are doubtful; see the notes after them."], "energy_over_the_wurtzite_phase_meV_per_formula_unit": {"layered hexagonal (held flat)": {"r²SCAN+rVV10": 385.1, "r²SCAN": 372.6, "PBEsol": 367.3, "LDA": 404.8, "HSE06": 411.2, "RPA@r²SCAN": 415.8, "methods_agree_on_the_sign": "yes"}}, "lowest_of_these": {"r²SCAN+rVV10": "wurtzite", "r²SCAN": "wurtzite", "PBEsol": "wurtzite", "LDA": "wurtzite", "HSE06": "wurtzite", "RPA@r²SCAN": "wurtzite"}, "changes": {"from": "ZnO, as a (0001) film at 0% biaxial strain", "the layered hexagonal (held flat) phase's energy over the wurtzite phase's, in meV per formula unit": {"r²SCAN+rVV10": 133.6, "r²SCAN": 123.5, "PBEsol": 120.3, "LDA": 136.0, "HSE06": 124.9, "RPA@r²SCAN": 137.7, "methods_agree_on_the_sign": "yes"}, "the wurtzite phase's gap, in eV": {"r²SCAN+rVV10": -0.02, "r²SCAN": -0.03, "PBEsol": -0.03, "LDA": -0.03, "HSE06": -0.03, "G₀W₀@r²SCAN": -0.02, "methods_agree_on_the_sign": "too close to tell"}, "the wurtzite phase's last filled and first empty levels, in eV": {"HSE06": [0.09, 0.06]}}, "phases": {"wurtzite": {"search": "PET-MAD relaxed 1 start, of which 1 kept this phase, and r²SCAN+rVV10 refined 1.", "r²SCAN+rVV10": {"a_A": 3.161, "c_A": 5.304, "c_over_a": 1.678, "mean_u": 0.3689, "least_and_most_buckling_of_a_column_A": [0.7, 0.7], "volume_per_cation_site_A3": 22.95, "by_element": {"Zn": {"coordination": 4.0, "bond_A": 1.954, "bader_charge_e": 1.29}, "O": {"coordination": 4.0, "bond_A": 1.954, "bader_charge_e": -1.29}}, "mean_stress_in_the_plane_GPa": -4.5}, "r²SCAN": {"a_A": 3.171, "c_A": 5.316}, "PBEsol": {"a_A": 3.165, "c_A": 5.317}, "LDA": {"a_A": 3.124, "c_A": 5.258}, "gap_eV": {"r²SCAN+rVV10": 1.19, "r²SCAN": 1.23, "PBEsol": 0.69, "LDA": 0.78, "HSE06": 2.54, "G₀W₀@r²SCAN": 3.07}}, "layered hexagonal (held flat)": {"r²SCAN+rVV10": {"a_A": 3.161, "c_A": 4.988, "c_over_a": 1.578, "mean_u": 0.5, "least_and_most_buckling_of_a_column_A": [0.0, 0.0], "volume_per_cation_site_A3": 21.58, "by_element": {"Zn": {"coordination": 3.0, "bond_A": 1.827, "bader_charge_e": 1.3}, "O": {"coordination": 3.0, "bond_A": 1.827, "bader_charge_e": -1.3}}, "mean_stress_in_the_plane_GPa": -33.0}, "r²SCAN": {"a_A": 3.171, "c_A": 5.063}, "PBEsol": {"a_A": 3.165, "c_A": 5.078}, "LDA": {"a_A": 3.124, "c_A": 4.974}, "gap_eV": {"r²SCAN+rVV10": 1.4, "r²SCAN": 1.42, "PBEsol": 0.93, "LDA": 1.05, "HSE06": 2.86}, "last_filled_and_first_empty_levels'_shifts_from_the_wurtzite_phase_eV": {"HSE06": [0.33, 0.64]}}}, "r²SCAN+rVV10_structure_of_the_wurtzite_phase": {"cell_A": [[9.483, 0.0, 0.0], [0.0, 10.95, 0.0], [0.0, 0.0, 10.608]], "fractional_positions": {"Zn": "0.9999 0.0000 0.0000; 0.1666 0.2500 0.0000; 0.0001 0.1667 0.2500; 0.1668 0.4167 0.2500; 0.9999 0.0000 0.5000; 0.1666 0.2500 0.5000; 0.0001 0.1667 0.7500; 0.1668 0.4167 0.7500; 0.9999 0.5000 0.0000; 0.1666 0.7500 0.0000; 0.0001 0.6667 0.2500; 0.1668 0.9167 0.2500; 0.9999 0.5000 0.5000; 0.1666 0.7500 0.5000; 0.0001 0.6667 0.7500; 0.1668 0.9167 0.7500; 0.3332 0.0000 0.0000; 0.4999 0.2500 0.0000; 0.3334 0.1667 0.2500; 0.5001 0.4167 0.2500; 0.3332 0.0000 0.5000; 0.4999 0.2500 0.5000; 0.3334 0.1667 0.7500; 0.5001 0.4167 0.7500; 0.3332 0.5000 0.0000; 0.4999 0.7500 0.0000; 0.3334 0.6667 0.2500; 0.5001 0.9167 0.2500; 0.3332 0.5000 0.5000; 0.4999 0.7500 0.5000; 0.3334 0.6667 0.7500; 0.5001 0.9167 0.7500; 0.6666 0.0000 0.0000; 0.8332 0.2500 0.0000; 0.6668 0.1667 0.2500; 0.8334 0.4167 0.2500; 0.6666 0.0000 0.5000; 0.8332 0.2500 0.5000; 0.6668 0.1667 0.7500; 0.8334 0.4167 0.7500; 0.6666 0.5000 0.0000; 0.8332 0.7500 0.0000; 0.6668 0.6667 0.2500; 0.8334 0.9167 0.2500; 0.6666 0.5000 0.5000; 0.8332 0.7500 0.5000; 0.6668 0.6667 0.7500; 0.8334 0.9167 0.7500", "O": "0.0001 0.0000 0.1845; 0.1668 0.2500 0.1845; 0.9999 0.1667 0.4344; 0.1666 0.4167 0.4344; 0.0001 0.0000 0.6845; 0.1668 0.2500 0.6845; 0.9999 0.1667 0.9344; 0.1666 0.4167 0.9344; 0.0001 0.5000 0.1845; 0.1668 0.7500 0.1845; 0.9999 0.6667 0.4344; 0.1666 0.9167 0.4344; 0.0001 0.5000 0.6845; 0.1668 0.7500 0.6845; 0.9999 0.6667 0.9344; 0.1666 0.9167 0.9344; 0.3334 0.0000 0.1845; 0.5001 0.2500 0.1845; 0.3332 0.1667 0.4344; 0.4999 0.4167 0.4344; 0.3334 0.0000 0.6845; 0.5001 0.2500 0.6845; 0.3332 0.1667 0.9344; 0.4999 0.4167 0.9344; 0.3334 0.5000 0.1845; 0.5001 0.7500 0.1845; 0.3332 0.6667 0.4344; 0.4999 0.9167 0.4344; 0.3334 0.5000 0.6845; 0.5001 0.7500 0.6845; 0.3332 0.6667 0.9344; 0.4999 0.9167 0.9344; 0.6668 0.0000 0.1845; 0.8334 0.2500 0.1845; 0.6666 0.1667 0.4344; 0.8332 0.4167 0.4344; 0.6668 0.0000 0.6845; 0.8334 0.2500 0.6845; 0.6666 0.1667 0.9344; 0.8332 0.4167 0.9344; 0.6668 0.5000 0.1845; 0.8334 0.7500 0.1845; 0.6666 0.6667 0.4344; 0.8332 0.9167 0.4344; 0.6668 0.5000 0.6845; 0.8334 0.7500 0.6845; 0.6666 0.6667 0.9344; 0.8332 0.9167 0.9344"}}, "notes_on_the_results": {"doubts": ["In G₀W₀ our DFT code warned of ill_defined."]}, "run_times": ["one phase's search with PET-MAD, and its r²SCAN+rVV10 relaxations in our DFT code (96 atoms): 60 s on 4 vCPUs (AMD EPYC).", "one phase's r²SCAN+rVV10 relaxations in our DFT code as a clamped film, with starts and steps from PET-MAD (96 atoms): 58 s on 4 vCPUs (AMD EPYC).", "one route's r²SCAN+rVV10 relaxations and elastic bands in our DFT code, with starts and steps from PET-MAD (96 atoms): 636 s on 4 vCPUs (AMD EPYC).", "r²SCAN+rVV10 single points in our DFT code, with a search for lower electronic states and Bader charges (96 atoms): 291 s on 8 vCPUs (AMD EPYC).", "the phases, bands and saddle relaxed again in r²SCAN, in our DFT code, with steps from PET-MAD (96 atoms): 802 s on 4 vCPUs (AMD EPYC).", "r²SCAN single points in our DFT code, with a search for lower electronic states (96 atoms): 62 s on 8 vCPUs (AMD EPYC).", "the phases, bands and saddle relaxed again in PBEsol, in our DFT code, with steps from PET-MAD (96 atoms): 545 s on 4 vCPUs (AMD EPYC).", "PBEsol single points in our DFT code, with a search for lower electronic states (96 atoms): 210 s on 8 vCPUs (AMD EPYC).", "the phases, bands and saddle relaxed again in LDA, in our DFT code, with steps from PET-MAD (96 atoms): 601 s on 4 vCPUs (AMD EPYC).", "LDA single points in our DFT code, with a search for lower electronic states (96 atoms): 47 s on 8 vCPUs (AMD EPYC).", "HSE06 single points in our DFT code, with a search for lower electronic states (96 atoms): 32 s on one H200.", "single point with r²SCAN, then the RPA, in our DFT code, 2 runs (4 atoms): 14 to 15 s each on one H100.", "single point with r²SCAN, then the RPA, in our DFT code (4 atoms): 12 s on one H200.", "single point with r²SCAN, then GW, in our DFT code (4 atoms): 12 s on one H200."]}